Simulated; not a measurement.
{"formula": "Fe5Co", "space_group": "P-3m1", "property": "surface energy and work function", "of": {"face": "(1 1 -2 0)", "termination": "Fe5Co, with Fe5Co at 2.02 Å beneath it as cut"}, "method": {"name": "r²SCAN on a slab", "program": "dft", "known_error": "In our r²SCAN tests on four faces of Fe and Ni, work functions were 0.25 to 1.0 eV too low, and Fe's mean surface energy matched measurement; other magnets' are untested."}, "notes": ["The slab was started in the crystal's magnetic order, and no other was tried at the face.", "The surface stress is rough: in our test on one face of a metal, it went from 0.8 to 1.9 N/m with the mesh and the thickness.", "The moments are sizes, for each element's outermost atoms, however deep those lie. Each is within a sphere whose radius is about 0.4 of its atom's shortest bond, so a change in that bond at the face changes the value by that alone.", "The cut breaks 46.6 Fe–Fe (2.46 to 2.86 Å) and 23.3 Fe–Co (2.46 to 2.86 Å) bonds per nm², for the two new faces together.", "The slab is bare and stoichiometric. A learned potential (PET-OMat) chose its cut and starting positions, from which r²SCAN relaxed it. A reconstruction may have been missed, and no other thickness was tried.", "The remaining notes are on the crystal's structure and ground state.", "r²SCAN puts the magnetic metals Cr, Fe and Co too low in energy beside many of their compounds, so one that has been made can seem unstable, most of all where that element is among its competing phases.", "r²SCAN can give a metal moments that are too large, or that the real one lacks, and can choose the wrong order."], "caution": "The crystal's structure or ground state is in some doubt; see the notes after the results.", "structure": {"cell": {"a": 4.032, "c": 4.921}, "sites": [["Fe", "1a", 0, 0, 0], ["Fe", "2d", "1/3", "2/3", 0.1607], ["Fe", "2d", "1/3", "2/3", 0.6619], ["Co", "1b", 0, 0, 0.5]], "relaxed_in": "r²SCAN", "starting_structure": "a calculated one from the Alexandria database", "slab": {"atoms": 36, "thickness_A": 12.1, "surface_cell": {"a": 4.92, "b": 6.98, "gamma": 90.0}}}, "values": {"surface_energy_J_per_m2": 2.58, "work_function_eV": 4.92, "tensile_surface_stress_averaged_over_directions_N_per_m": 2.0, "outer_atoms_move_out_from_slab_middle_A": {"Fe": 0.0, "Co": -0.1}, "moment_within_spheres_of_topmost_atoms_μB": {"Fe": 2.97, "Co": 1.95}, "their_moment_within_spheres_in_the_crystal_μB": {"Fe": 2.79, "Co": 1.95}}, "ground_state": {"method": "r²SCAN", "program": "dft", "energy_above_hull_meV_per_atom": 12, "magnetic_order": "ferromagnetic"}, "notes_on_the_results": {"notes": ["The remaining notes are on the crystal's structure and ground state.", "Another structure of this formula, one from Alexandria in space group Cmmm, lies 7 meV per atom below the crystal."]}, "run_times": {"this_property": ["The learned potential PET-OMat, first guess at the structure, which DFT may not use (6 atoms): 7 s on 4 vCPUs (Intel Xeon).", "The learned potential PET-OMat, screening and relaxations of candidate slabs, 4 runs (at most 96 atoms): from 26 s (1 face) to 2.0 min (14 faces) on 16 vCPUs, summing to 3.4 min.", "r²SCAN relaxation in a fixed cell, 3 runs (spin-polarised, cell with vacuum): from 67 s (18 atoms, 72 k-points, 5 steps) to 3.1 min (36 atoms, 48 k-points, 4 steps) on 16 vCPUs (Intel Xeon), summing to 5.4 min.", "r²SCAN single point, 6 runs (spin-polarised): from 20 s (6 atoms, 14×14×14 k-mesh) to 3.6 min (36 atoms, 88 k-points, cell with vacuum) on 16 vCPUs (Intel Xeon), summing to 8.5 min.", "Together these used 4.6 vCPU-hours.", "These runs were for 3 cuts of its faces together."]}}